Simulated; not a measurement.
{"formula": "Cs2ZrBi2", "space_group": "Ibam", "property": "orbital make-up of the electronic states", "method": {"name": "r²SCAN+rVV10, with Löwdin's projections of the states", "program": "our DFT code", "known_error": "In our tests on 61 crystals, our DFT code and VASP agreed within 0.05 eV on a centre and 1 point on a share nine times in ten, but another choice of orbitals often changes a share by 10 to 60% of itself, and typically moves a centre by 0.1 eV, or by 0.3 for an early metal's d and 0.7 for a metal's p."}, "notes": ["Our DFT code projects the states on free atoms' orbitals, made orthogonal by Löwdin's method, and our own script averages over energy, so counts and shares are approximate.", "A shell's centre is the mean energy of the middle 80% of its filled states, over all its element's atoms, and its marks are the means around their 10% and 90% points. Its count includes its share of the bonds, so a formally empty shell has one too.", "Energies are from the valence-band top, and states are counted down to −17 eV. A shell may have gaps between its marks, so its centre is a mean and needn't be a level. Weight in a distant band can pull a mark far out, and the centre too.", "The shares of the highest filled and the lowest empty state are means over any states that are degenerate with them. Those within 0.3 eV can differ, since a flatter band nearby can outweigh that state.", "The rest of the states lies in shells that aren't named, such as most elements' outer s, or in no orbital, as between the atoms. Most metals' empty p shells aren't projected on, so their neighbours' counts and shares take in part of that weight.", "The empty d shell of Cs isn't projected on, so the other atoms' shares take in part of that weight.", "These states are calculated without spin–orbit coupling, which would split Bi 6p and Cs 5p, and could mix or swap the make-up of the band edges.", "The remaining notes are on the crystal's structure and ground state.", "The ground state's two gaps alone don't show whether spin–orbit coupling has inverted the bands.", "Without spin–orbit coupling, the gap in r²SCAN+rVV10 of a compound of Pb, Bi or Po can be far wider than the real one, as it is in PbTe and Bi₂Te₃."], "structure": {"cell": {"a": 8.314, "b": 15.693, "c": 7.432}, "sites": [["Cs", "8j", 0.1517, 0.3493, 0], ["Zr", "4a", 0, 0, 0.25], ["Bi", "8j", 0.1839, 0.1016, 0]], "relaxed_in": "r²SCAN+rVV10", "starting_structure": "a calculated one from the Alexandria database"}, "values": {"filled_shells": {"Cs 5p": {"electrons_per_atom": 6.0, "centre_eV": -9.69, "lower_mark_eV": -10.1, "upper_mark_eV": -9.5}, "Zr 4d": {"electrons_per_atom": 2.8, "centre_eV": -1.67, "lower_mark_eV": null, "upper_mark_eV": -1.1}, "Bi 6s": {"electrons_per_atom": 1.8, "centre_eV": -10.26, "lower_mark_eV": -10.7, "upper_mark_eV": -9.3}, "Bi 6p": {"electrons_per_atom": 4.1, "centre_eV": -1.57, "lower_mark_eV": -2.6, "upper_mark_eV": -0.9}}, "shares_within_0.3_eV_of_the_valence_band_top_percent": {"Bi 6p": 87, "Zr 4d": 8, "the rest": 5}, "shares_within_0.3_eV_of_the_conduction_band_bottom_percent": {"Zr 4d": 81, "Bi 6p": 6, "Bi 6s": 2, "the rest": 11}, "shares_of_the_highest_filled_state_percent": {"Bi 6p": 92, "Zr 4d": 4, "the rest": 3}, "shares_of_the_lowest_empty_state_percent": {"Zr 4d": 72, "Bi 6p": 12, "Bi 6s": 2, "the rest": 14}}, "ground_state": {"method": "r²SCAN+rVV10", "program": "our DFT code", "energy_above_hull_meV_per_atom": 17, "magnetic_order": "none"}, "notes_on_the_results": {"notes": ["Part of Zr 4d lies far down, among the s bands, which pull its lower mark down to −5.1 eV, so that isn't given as a value.", "The highest energy at which Cs 5p holds most of the states is −9.37 eV, and the next band begins 6.35 eV above that."]}, "run_times": {"this_property": ["Our DFT code, r²SCAN+rVV10 single point with density of states (10 atoms, 5×5×5 k-mesh, 9×9×9 k-mesh for the density of states): 32 s on 16 vCPUs (AMD EPYC)."]}}